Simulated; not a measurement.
{"formula": "Ba4PbF10", "space_group": "I4/mmm", "property": "Bader charges", "method": {"name": "r²SCAN, with Bader's analysis of the density", "program": "our DFT code", "known_error": "In our tests on over 100 crystals, our DFT code's and VASP's mean charges of an element differed by 0.01 e in the median, and by about 0.3 e at most, in perchlorates, where our DFT code's match a calculation with all the electrons."}, "notes": ["A Bader charge is not an oxidation state: in a salt it's usually smaller, and in an alloy it also counts how the atoms share the space.", "Our own script averages the atoms' charges, and gives any maximum of the density on a bond between two like atoms of a non-metal or metalloid to those atoms.", "The values leave out spin–orbit coupling.", "The remaining notes are on the crystal's structure and ground state.", "Without spin–orbit coupling, the gap in r²SCAN of a halide of Tl or Pb is typically about 10% too narrow.", "With spin–orbit coupling a gap in r²SCAN is usually too narrow, so it needn't be nearer the real one than the gap without."], "structure": {"cell": {"a": 4.34, "c": 30.702}, "sites": [["Ba", "4e", 0, 0, 0.1991], ["Ba", "4e", 0, 0, 0.4027], ["Pb", "2a", 0, 0, 0], ["F", "4d", 0, 0.5, 0.25], ["F", "8g", 0, 0.5, 0.0467], ["F", "8g", 0, 0.5, 0.1482]], "relaxed_in": "r²SCAN", "starting_structure": "a calculated one, made by putting other elements into a structure from the Materials Project or the Crystallography Open Database and relaxing it with the learned potential PET-OMat"}, "values": {"mean_charges_e": {"Ba": 1.72, "Pb": 1.62, "F": -0.85}, "mean_basin_volumes_Å3": {"Ba": 24.1, "Pb": 21.8, "F": 16.2}}, "ground_state": {"method": "r²SCAN", "program": "our DFT code", "energy_above_hull_meV_per_atom": 4, "magnetic_order": "none"}, "notes_on_the_results": {"notes": ["The basins leave out 3% of the cell, where the density is under 0.001 electrons per bohr³."]}, "run_times": {"this_property": ["Our DFT code, r²SCAN single point with Bader charges (15 atoms, 144 k-points): 28 s on 4 vCPUs (Intel Xeon)."]}}